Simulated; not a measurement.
{"formula": "Ag2WO4", "space_group": "Pnnm", "property": "the optical frequencies, with the atoms that move in each", "method": {"name": "lattice dynamics at Γ, starting from the crystal as relaxed in B3LYP", "program": "our DFT code", "run_in": "B3LYP", "as_run": ["Our DFT code calculated the vibrations at Γ by perturbation theory in B3LYP, for the relaxed crystal. The force constants come from a coarser k-mesh than usual, and are corrected by the change that r²SCAN shows between the two."], "in_general": "The harmonic frequencies at the zone centre of the primitive cell are calculated in the ground state's own method and magnetic order, for a metal or an insulator. They leave out the longitudinal shift, anharmonicity and the rest of the zone, so they can't show that a crystal is stable. Against 15 or more crystals' measurements, r²SCAN's and HSE06's highest frequency was typically 2 or 3% off, more if soft. Our DFT code gives the force constants, or VASP the forces on displaced atoms, from which our own scripts take them. The scripts impose the crystal's symmetry and the acoustic sum rule, and find the modes."}, "notes": ["Our DFT code calculated the vibrations at Γ by perturbation theory in B3LYP, for the relaxed crystal. The force constants come from a coarser k-mesh than usual, and are corrected by the change that r²SCAN shows between the two."], "caution": "Some of these results are doubtful; see the notes after them.", "structure": {"cell": {"a": 5.969, "b": 10.562, "c": 13.291}, "sites": [["Ag", "2a", 0, 0, 0], ["Ag", "2c", 0, 0.5, 0], ["Ag", "4e", 0, 0, 0.3076], ["Ag", "8h", 0.0091, 0.2534, 0.1641], ["W", "4f", 0, 0.5, 0.3629], ["W", "4g", 0.4975, 0.7375, 0], ["O", "4g", 0.2614, 0.3642, 0], ["O", "4g", 0.3429, 0.9126, 0], ["O", "8h", 0.1643, 0.177, 0.3964], ["O", "8h", 0.1794, 0.6429, 0.396], ["O", "8h", 0.1911, 0.4239, 0.2796]], "relaxed_in": "B3LYP", "starting_structure": "a calculated one from the Materials Project"}, "values": {"lowest_optical_vibration_at_Γ_in_cm⁻¹": -15, "highest_vibration_at_Γ_without_the_longitudinal_shift_in_cm⁻¹": 901}, "notes_on_the_results": {"notes": ["Optical vibrations at Γ in cm⁻¹, each with the element that has the largest share of its kinetic energy: 15i (37% W), 9i (40% W), 21 (66% Ag), 24 (72% Ag), 30 (83% Ag), 30 (76% Ag), 31 (61% Ag), 31 (49% Ag), 32 (99% Ag), 34 (88% Ag), 34 (77% Ag), 36 (96% Ag), 37 (89% Ag), 37 (89% Ag), 37 (87% Ag), 40 (74% Ag), 42 (92% Ag), 43 (92% Ag), 44 (53% Ag), 47 (98% Ag), 47 (96% Ag), 48 (73% Ag), 48 (96% Ag), 49 (58% Ag), 50 (96% Ag), 50 (87% Ag), 50 (97% Ag), 51 (96% Ag), 53 (95% Ag), 55 (66% Ag), 55 (70% Ag), 56 (45% Ag), 56 (95% Ag), 60 (89% Ag), 62 (77% Ag), 64 (77% Ag), 64 (84% Ag), 67 (70% Ag), 70 (74% Ag), 72 (90% Ag), 73 (67% Ag), 75 (66% W), 81 (91% Ag), 83 (79% Ag), 85 (82% Ag), 94 (67% O), 95 (93% Ag), 99 (95% Ag), 99 (65% Ag), 101 (59% O), 102 (64% Ag), 107 (55% W), 109 (61% W), 109 (72% Ag), 110 (69% Ag), 114 (50% Ag), 114 (64% W), 114 (49% Ag), 115 (71% W), 128 (47% Ag), 130 (51% Ag), 135 (52% O), 137 (60% O), 148 (88% O), 152 (74% O), 155 (83% O), 157 (87% O), 168 (42% O), 169 (61% O), 172 (42% Ag), 176 (64% W), 176 (64% W), 177 (45% Ag), 177 (40% W), 180 (70% O), 186 (66% O), 188 (93% O), 193 (95% O), 193 (58% O), 195 (74% O), 201 (64% O), 205 (57% O), 210 (65% O), 214 (67% O), 220 (71% O), 233 (39% W), 233 (40% W), 236 (97% O), 237 (93% O), 242 (97% O), 257 (96% O), 267 (82% O), 272 (85% O), 289 (98% O), 294 (98% O), 308 (89% O), 310 (97% O), 311 (95% O), 311 (91% O), 316 (94% O), 317 (93% O), 320 (78% O), 322 (81% O), 322 (92% O), 325 (93% O), 327 (90% O), 328 (96% O), 331 (90% O), 331 (96% O), 336 (98% O), 354 (92% O), 362 (91% O), 363 (95% O), 366 (91% O), 370 (95% O), 371 (94% O), 376 (92% O), 377 (93% O), 378 (93% O), 379 (96% O), 380 (99% O), 386 (94% O), 393 (99% O), 393 (93% O), 396 (97% O), 421 (96% O), 427 (96% O), 455 (99% O), 455 (99% O), 461 (100% O), 463 (100% O), 499 (99% O), 499 (99% O), 573 (94% O), 577 (97% O), 580 (94% O), 587 (93% O), 590 (93% O), 593 (97% O), 635 (96% O), 638 (94% O), 663 (96% O), 666 (94% O), 667 (95% O), 702 (95% O), 733 (90% O), 735 (91% O), 753 (92% O), 759 (91% O), 767 (91% O), 768 (92% O), 771 (92% O), 772 (92% O), 783 (90% O), 785 (91% O), 791 (90% O), 795 (90% O), 867 (98% O), 873 (98% O), 876 (97% O), 883 (97% O), 893 (98% O), 893 (98% O), 900 (96% O), 901 (96% O). In a polar crystal these are the transverse frequencies.", "The lowest frequency is too near zero to tell whether the crystal would distort, since for such a vibration a real one under 20 cm⁻¹ can't be told from an imaginary one.", "By site, the lowest vibration's kinetic energy is 31% Ag3, 25% W2, 13% O5, 13% W1 and 11% O3.", "With an imaginary vibration, no element's frequency in step with its copies is given, nor the root mean square of all."], "on_the_method": {"caveats": ["The lowest frequency is too near zero to tell whether the crystal would distort, since for such a vibration a real one under 20 cm⁻¹ can't be told from an imaginary one."]}}, "run_times": {"this_calculation": ["Our DFT code, B3LYP DFPT Γ-point phonons with their ground state (56 atoms, 6 k-points): 3.0 h on 32 vCPUs (AMD EPYC).", "Our DFT code, r²SCAN DFPT Γ-point phonons with their ground state, 2 runs (56 atoms): 4.7 min (6 k-points) and 7.7 min (24 k-points) on 16 vCPUs.", "Together these used 98 vCPU-hours."]}}